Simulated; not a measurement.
{"formula": "ZrPdAs", "space_group": "Pmmn", "property": "Bader charges", "method": {"name": "r²SCAN, with Bader's analysis of the density", "program": "our DFT code", "known_error": "In our tests on over 100 crystals, our DFT code's and VASP's mean charges of an element differed by 0.01 e in the median, and by about 0.3 e at most, in perchlorates, where our DFT code's match a calculation with all the electrons."}, "notes": ["Sites are numbered by element in the order of the structure's list, and are given only where an element's atoms differ by 0.05 e or more.", "A Bader charge is not an oxidation state: in a salt it's usually smaller, and in an alloy it also counts how the atoms share the space.", "Our own script averages the atoms' charges, and gives any maximum of the density on a bond between two like atoms of a non-metal or metalloid to those atoms.", "Electrons between the atoms, as in an electride, count as an atom's unless the density has a maximum there."], "values": {"mean_charges_e": {"Zr": 1.56, "Pd": -0.56, "As": -0.99}, "charges_of_unlike_sites_e": {"Zr1": 1.61, "Zr2": 1.48, "Zr3": 1.6, "As1": -0.68, "As2": -1.05, "As3": -1.08}, "mean_basin_volumes_Å3": {"Zr": 14.5, "Pd": 17.9, "As": 19.3}}, "structure": {"origin_choice": 2, "cell": {"a": 3.908, "b": 19.571, "c": 6.761}, "sites": [["Zr", "2a", 0.25, 0.25, 0.1535], ["Zr", "4e", 0.25, 0.0674, 0.0278], ["Zr", "4e", 0.25, 0.1276, 0.5423], ["Pd", "2b", 0.25, 0.75, 0.5124], ["Pd", "4e", 0.25, 0.5285, 0.6476], ["Pd", "4e", 0.25, 0.6738, 0.1201], ["As", "2a", 0.25, 0.25, 0.7465], ["As", "4e", 0.25, 0.5528, 0.2601], ["As", "4e", 0.25, 0.6515, 0.7572]], "relaxed_in": "r²SCAN", "starting_structure": "a measured one from the Crystallography Open Database"}, "ground_state": {"method": "r²SCAN", "program": "our DFT code", "energy_above_hull_meV_per_atom": 37, "magnetic_order": "none"}, "run_times": {"this_property": ["Our DFT code, r²SCAN single point with Bader charges (30 atoms, 180 k-points): 52 s on 16 vCPUs (AMD EPYC)."]}}